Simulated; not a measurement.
{"series": "acac* (acac is acetylacetonate, C5H7O2), on the clean faces of conductors", "what_changes": "the face", "about": "These values are gathered from the members' own records, and the series may have further members that aren't given here. A pair of members is compared in the methods that have both. The methods disagree on it if two put it in opposite orders, each by more than any stated margin, and it's otherwise too close to tell if one is within that margin. Signs are counted likewise. A percentage is null where the mean size is within the margin. Agreement between methods doesn't show that they're right.", "quantities": [{"quantity": "the energy of 5 CH4(g) + 2 H2O(g) → acac* + 8.5 H2(g), in eV", "methods_and_checks": ["Plane-wave PAW DFT. rev-vdW-DF2 made the structures and vibrations, from starts that learned potentials proposed, and r²SCAN+rVV10, optB88-vdW and RPBE are single points on those structures. optB88-vdW is close kin to rev-vdW-DF2, so their agreement shows little, and RPBE has no dispersion, so it binds large fragments too weakly. A star marks what is adsorbed. Each fragment is alone in its cell on a clean face, where a film that grows is crowded and rough. Energies are electronic, with no zero-point energy unless they say so. Against 9 binding energies of H, O and small molecules on Ru, Rh and Ir, derived from measurements, the mean absolute error was 0.33 eV (29% of the mean size) in rev-vdW-DF2, 0.49 (43%) in r²SCAN+rVV10, 0.33 (29%) in optB88-vdW and 0.29 (25%) in RPBE. In rev-vdW-DF2, all of them were too strong. RPBE's error is mostly that of NH₃ and two alkanes, which it binds too weakly or not at all. In rev-vdW-DF2, 7 differences between them of over 0.2 eV (0.61 on average) were 25% off, and 100% had the right sign. So rev-vdW-DF2 missed our pass mark (0.2 eV and 25%, with differences under 50% off and 85% right in sign). Trends between faces are barely tested. No measured case had a halogen, a precursor or a large ligand, or was on Mo or a compound."], "members": [{"member": "Al₃Sc(111)", "rev-vdW-DF2": 2.9, "r²SCAN+rVV10": 3.51, "optB88-vdW": 2.64, "RPBE": 5.01}, {"member": "CoAl(110)", "rev-vdW-DF2": 3.47, "r²SCAN+rVV10": 3.83, "optB88-vdW": 3.41, "RPBE": 6.07}, {"member": "CoSi(100)", "rev-vdW-DF2": 3.6, "r²SCAN+rVV10": 4.05, "optB88-vdW": 3.46, "RPBE": 5.94}, {"member": "CoSi₂(110)", "rev-vdW-DF2": 3.56, "r²SCAN+rVV10": 3.98, "optB88-vdW": 3.37, "RPBE": 5.87}, {"member": "CoSi₂(111)", "rev-vdW-DF2": 4.35, "r²SCAN+rVV10": 4.81, "optB88-vdW": 4.12, "RPBE": 6.26}, {"member": "CsCl-type RuSi(110)", "rev-vdW-DF2": 4.53, "r²SCAN+rVV10": 5.16, "optB88-vdW": 4.33, "RPBE": 6.76}, {"member": "Cu(111)", "rev-vdW-DF2": 5.02, "r²SCAN+rVV10": 5.29, "optB88-vdW": 4.75, "RPBE": 7.04}, {"member": "Ir(100)", "rev-vdW-DF2": 3.57, "r²SCAN+rVV10": 3.88, "optB88-vdW": 3.51, "RPBE": 6.08}, {"member": "Ir(111)", "rev-vdW-DF2": 4.19, "r²SCAN+rVV10": 4.54, "optB88-vdW": 4.1, "RPBE": 6.63}, {"member": "Ir(211)", "rev-vdW-DF2": 3.18, "r²SCAN+rVV10": 3.51, "optB88-vdW": 3.09, "RPBE": 5.29}, {"member": "IrAl(110)", "rev-vdW-DF2": 3.87, "r²SCAN+rVV10": 4.37, "optB88-vdW": 3.75, "RPBE": 6.31}, {"member": "IrSi(011)", "rev-vdW-DF2": 3.46, "r²SCAN+rVV10": 3.76, "optB88-vdW": 3.43, "RPBE": 5.89}, {"member": "MnP-type RhSi(011)", "rev-vdW-DF2": 3.65, "r²SCAN+rVV10": 4.12, "optB88-vdW": 3.51, "RPBE": 6.05}, {"member": "Mo(110)", "rev-vdW-DF2": 2.21, "r²SCAN+rVV10": 2.62, "optB88-vdW": 2.09, "RPBE": 4.81}, {"member": "Mo(111)", "rev-vdW-DF2": 2.27, "r²SCAN+rVV10": 2.63, "optB88-vdW": 2.15, "RPBE": 4.76}, {"member": "Mo(321)", "rev-vdW-DF2": 1.9, "r²SCAN+rVV10": 2.22, "optB88-vdW": 1.83, "RPBE": 4.39}, {"member": "Ni(111)", "rev-vdW-DF2": 4.24, "r²SCAN+rVV10": 4.37, "optB88-vdW": 4.12, "RPBE": 6.91}, {"member": "NiAl(100)", "rev-vdW-DF2": 1.73, "r²SCAN+rVV10": 2.25, "optB88-vdW": 1.38, "RPBE": 4.12}, {"member": "NiAl(110)", "rev-vdW-DF2": 4.01, "r²SCAN+rVV10": 4.61, "optB88-vdW": 3.7, "RPBE": 5.82}, {"member": "NiSi(010)", "rev-vdW-DF2": 2.53, "r²SCAN+rVV10": 2.72, "optB88-vdW": 2.39, "RPBE": 4.93}, {"member": "NiSi(111)", "rev-vdW-DF2": 3.07, "r²SCAN+rVV10": 3.43, "optB88-vdW": 2.89, "RPBE": 5.37}, {"member": "NiSi₂(111)", "rev-vdW-DF2": 4.03, "r²SCAN+rVV10": 4.54, "optB88-vdW": 3.78, "RPBE": 5.88}, {"member": "Ni₂Al₃(10-11)", "rev-vdW-DF2": 2.1, "r²SCAN+rVV10": 2.57, "optB88-vdW": 1.8, "RPBE": 4.37}, {"member": "Pt(111)", "rev-vdW-DF2": 4.83, "r²SCAN+rVV10": 5.15, "optB88-vdW": 4.72, "RPBE": 7.24}, {"member": "PtSi(011)", "rev-vdW-DF2": 3.38, "r²SCAN+rVV10": 3.69, "optB88-vdW": 3.16, "RPBE": 5.23}, {"member": "Rh(100)", "rev-vdW-DF2": 3.72, "r²SCAN+rVV10": 4.02, "optB88-vdW": 3.61, "RPBE": 6.23}, {"member": "Rh(111)", "rev-vdW-DF2": 4.12, "r²SCAN+rVV10": 4.42, "optB88-vdW": 4.01, "RPBE": 6.76}, {"member": "Rh(211)", "rev-vdW-DF2": 3.6, "r²SCAN+rVV10": 3.93, "optB88-vdW": 3.45, "RPBE": 5.84}, {"member": "RhAl(110)", "rev-vdW-DF2": 4.0, "r²SCAN+rVV10": 4.53, "optB88-vdW": 3.85, "RPBE": 6.42}, {"member": "Ru(0001)", "rev-vdW-DF2": 3.55, "r²SCAN+rVV10": 3.91, "optB88-vdW": 3.49, "RPBE": 6.27}, {"member": "Ru(10-11)", "rev-vdW-DF2": 2.97, "r²SCAN+rVV10": 3.27, "optB88-vdW": 2.97, "RPBE": 5.75}, {"member": "Ru(10-15)", "rev-vdW-DF2": 2.91, "r²SCAN+rVV10": 3.26, "optB88-vdW": 2.78, "RPBE": 5.17}, {"member": "RuAl(100)", "rev-vdW-DF2": 2.84, "r²SCAN+rVV10": 3.68, "optB88-vdW": 2.51, "RPBE": 4.8}, {"member": "RuAl(110)", "rev-vdW-DF2": 3.37, "r²SCAN+rVV10": 3.85, "optB88-vdW": 3.27, "RPBE": 5.92}, {"member": "ScSi(010)", "rev-vdW-DF2": 2.17, "r²SCAN+rVV10": 2.74, "optB88-vdW": 1.87, "RPBE": 4.29}, {"member": "η₂-CuAl(001)", "rev-vdW-DF2": 2.93, "r²SCAN+rVV10": 3.45, "optB88-vdW": 2.6, "RPBE": 4.68}, {"member": "θ-CuAl₂(001)", "note": "It moves an atom of the slab by 0.8 Å, so it doesn't simply lie on the face as that was cut.", "rev-vdW-DF2": 2.55, "r²SCAN+rVV10": 3.07, "optB88-vdW": 2.19, "RPBE": 4.67}, {"member": "θ-CuAl₂(101)", "rev-vdW-DF2": 3.36, "r²SCAN+rVV10": 3.88, "optB88-vdW": 3.08, "RPBE": 5.17}], "agreement": {"margin": 0.05, "all methods but RPBE": {"on_each_member's_sign": {"agree": 38, "disagree": 0}, "on_each_pair's_order": {"agree": 617, "disagree": 31, "too_close_to_tell": 55}}, "all methods": {"on_each_member's_sign": {"agree": 38, "disagree": 0}, "on_each_pair's_order": {"agree": 566, "disagree": 78, "too_close_to_tell": 59}}, "r²SCAN+rVV10 against rev-vdW-DF2": {"on_each_member's_sign": {"agree": 38, "disagree": 0}, "on_each_pair's_order": {"agree": 635, "disagree": 19, "too_close_to_tell": 49}, "mean_difference": 0.418, "mean_absolute_difference_as_percent_of_the_mean_size": 12.4, "mean_absolute_difference_in_changes_between_members_as_percent_of_their_mean_size": 16.3}, "optB88-vdW against rev-vdW-DF2": {"on_each_member's_sign": {"agree": 38, "disagree": 0}, "on_each_pair's_order": {"agree": 659, "disagree": 2, "too_close_to_tell": 42}, "mean_difference": -0.173, "mean_absolute_difference_as_percent_of_the_mean_size": 5.2, "mean_absolute_difference_in_changes_between_members_as_percent_of_their_mean_size": 12.1}, "RPBE against rev-vdW-DF2": {"on_each_member's_sign": {"agree": 38, "disagree": 0}, "on_each_pair's_order": {"agree": 604, "disagree": 46, "too_close_to_tell": 53}, "mean_difference": 2.3, "mean_absolute_difference_as_percent_of_the_mean_size": 68.3, "mean_absolute_difference_in_changes_between_members_as_percent_of_their_mean_size": 34.4}}}]}